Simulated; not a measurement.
{"reaction": "[TeO(OH)₅]⁻ + C₂H₄O₂ ⇌ [TeO(C₂H₃O₂)(OH)₄]⁻ + H₂O", "what": "Exchange of hydroxide, oxide or water for C₂H₄O₂, to give Te(VI) with 1 × acetate, at a net charge of −1", "ligand": {"name": "acetate", "as_a_neutral_molecule": "C₂H₄O₂", "SMILES_without_its_movable_protons,_and_with_its_donors_numbered": "[O-:1]C(C)=[O:2]"}, "about": "An equilibrium in water at 25 °C and infinite dilution, of the sort that decides what wet etches, cleans and polishes dissolve and keep in solution. A complex here has one central atom, and is given in its lowest form found, with whatever number of bound waters that has. Ions and ligands are crossed to fill series, so many of these species would really precipitate, polymerise or react further, or form too slowly to be seen, and none of that is considered.", "series": ["Exchange of hydroxide, oxide or water for C₂H₄O₂, to give M(VI) with 1 × acetate, at a net charge of −1", "Exchange of hydroxide, oxide or water for L, with a charge of 0, to give Te(VI) with 1 × L, at a net charge of −1", "Exchange of hydroxide, oxide or water for C₂H₄O₂, to give Te(VI) with n × acetate, at a net charge of −1", "Exchange of hydroxide, oxide or water for C₂H₄O₂, to give Te(VI) with 1 × acetate, at a net charge of q"], "method": {"solvent": "There are two models of the water, both inside a continuum. The fuller one gives each solute 12 explicit outer waters, beyond any that are bound to its centre. The other has no outer waters. The continuum has no hydrogen bonds, and hydrates small or highly charged ions too weakly, so without outer waters a reaction that neutralises charge is often too favourable by many powers of ten.", "structures": "The learned potential OrbMol-v2, with a cheap continuum and corrections from DFT, searched the number of bound waters, the donors, the protons' places, the shape and the conformation. The lowest forms were then relaxed in B3LYP-D4 by PySCF, in C-PCM water with SMD's radii, with def2-SVP on H to F, def2-TZVP on heavier atoms (less the main groups' f functions), and diffuse functions on N, chalcogens and halogens. They were ranked by their free energy in ωB97M-V, the main method, less 8 kJ/mol for each bound water, which is our estimate of its gain from outer waters. The lowest was given outer waters, as were any close second and any likely form with one or two more bound waters, which may last only among outer ones. The lowest of those was then taken, by that method and the potential's vibrations, or by DFT's own where those were in doubt. It's used in every method. The model with no outer waters uses the form from which that cluster was begun, which needn't be its own lowest. Except under its clusters, a species is described below as it is with no outer waters.", "outer_waters": "The learned potential searched about 250 arrangements of the outer waters on that form, and B3LYP-D4 relaxed the whole of the likeliest cluster in which the solute keeps its protons and ligands. Its vibrations are from one-sided differences of DFT's forces, less the potential's estimate of their anharmonic error. A solute X has the chemical potential of X(H₂O)₁₂, less that of (H₂O)₁₂ at a twelfth of the liquid's concentration. One minimum so stands for the liquid's many arrangements. Bound waters may come off as it relaxes, which leaves more than 12 outer ones, and those further ones are subtracted at water's own chemical potential. The solute's conformation isn't searched again among the waters, so it may keep an inner hydrogen bond that they would really open. A free ligand, or an ion with only water's ligands, usually has the mean of two or three independent searches. Any CCSD(T) value with outer waters is ωB97M-V's, plus what CCSD(T) changes in the reaction without them, in which each proton is for this counted as H₃O⁺ less H₂O. There is none if a species has another form among the waters.", "free_energies": "All methods share the terms for nuclear motion: a rigid rotor with B3LYP-D4's unscaled harmonic vibrations, from differences of its forces, with Grimme's free-rotor entropy for modes under about 100 cm⁻¹. Small imaginary wavenumbers, which waters' nearly free turns often give, count as real. The terms include the spin's multiplicity and the symmetry number, which for a complex and its clusters is that of its donors on the nearest ideal polyhedron, halved if it's chiral and its ligand isn't. A linear complex has the whole molecule's, if that is larger. Other forms, conformers and orbital degeneracy aren't counted. Solutes are at 1 mol/L, and water is the pure liquid.", "energies": "Final energies are single points by PySCF, in the def2-TZVPD basis with density fitting, in SMD's continuum of water at 25 °C, with SMD18's radii for Br and I and at least 2 Å for each metal. Elements past Kr have def2's scalar-relativistic core potentials, and there is no other relativity, no spin–orbit coupling and no counterpoise correction. The second continuum is C-PCM, with 1.2 times the van der Waals radii (1.32 Å for H, and at least 2.4 Å for metals) and no surface tensions. The values in a vacuum are on the same structures. There most ions with two or more negative charges don't bind their last electrons, which only the basis holds in. CCSD(T) is a composite estimate of its basis limit in a vacuum, with ωB97M-V's solvation energy added: Hartree–Fock in quadruple zeta, MP2's correlation extrapolated from triple and quadruple zeta (both by PySCF), and Psi4's DLPNO-CCSD(T) less its local MP2 in triple zeta, with its normal cut-offs, but for a tight one on pairs and looser ones on triples. The bases are jun-cc-pV(n+d)Z for H, B to F and Al to Cl, cc-pwCVnZ for the d block, and aug-cc-pwCVnZ less its highest diffuse shell for the heavier p block, with core potentials from Cu on. The d block's outer cores and the heavier p block's d shells are correlated, and other cores are frozen. On 14 small reactions of ours, the local approximation was 0.014 eV (0.6% of their mean size) from canonical CCSD(T) on average, and at most 0.04 eV (3%), and bound every complex a little too weakly.", "water": "With outer waters, a water molecule's chemical potential is the step from (H₂O)₁₂ to (H₂O)₁₃, by the means of about 16 searches of each. Without them, it's that of one molecule in the continuum, at 55.34 mol/L.", "properties": "Charges, spins and Wiberg's bond orders are of ωB97M-V's orbitals in SMD, in intrinsic atomic orbitals that are built on the free atoms' Hartree–Fock orbitals. The frontier levels are that calculation's too, where the lowest empty one is often a diffuse state, and the dipole is about the centre of mass.", "tests": "Of 464 species that were searched again with twice the starts, 13 came out over 14 kJ/mol lower with outer waters, which is 2.5 powers of ten in a constant, and 13 as much higher. The largest fall was 25 kJ/mol. Of 925 searches of outer waters on ions that had several, 1 ended over 25 kJ/mol above their middle one, or the lower of two. Such a stray is left out, but wouldn't be noticed in a complex with a ligand, which nearly always has only one. In 189 reactions with no outer waters, ωB97M-V/def2-QZVPPD was 2.9 kJ/mol from the main method on average (4.2% of their free energies' mean size). In 189 reactions with no outer waters, ωB97M-V by Psi4 was 0.9 kJ/mol from the main method on average (1.3% of their free energies' mean size).", "runs": "The runs below include those on rival forms, whose warnings needn't apply to the forms that are used."}, "results": [{"model": "with 12 outer waters", "equation": "[TeO(OH)₅]⁻ + C₂H₄O₂ ⇌ [TeO(C₂H₃O₂)(OH)₄]⁻ + H₂O", "known_error": "We found too few measured constants of this sort to check it. As a rough guide, this is the check of our binding constants. Against 553 binding constants that were measured, or follow from measured constants, ωB97M-V's values with 12 outer waters were 2.5 powers of ten off on average (50% of their mean size), with a mean error of +1.8.", "scatter": "Independent searches of one solute's outer waters scatter by about 6 kJ/mol, which here is a standard deviation of about 1.3 in the value.", "log₁₀ K of exchange": {"ωB97M-V": -0.7, "PBE0-D3(BJ)": -1.0, "r²SCAN-D4": -0.9, "CCSD(T)": -0.3}, "agreement": "The 4 methods agree in sign, and span 0.7. They share the structures and the model of the water, whose errors aren't in that spread."}, {"model": "with no outer waters", "equation": "[TeO(OH)₅]⁻ + C₂H₄O₂ ⇌ [TeO(C₂H₃O₂)(OH)₄]⁻ + H₂O", "known_error": "We found too few measured constants of this sort to check it. As a rough guide, this is the check of our binding constants. Against 553 binding constants that were measured, or follow from measured constants, ωB97M-V's values with no outer waters were 9.3 powers of ten off on average (185% of their mean size), with a mean error of +9.3.", "log₁₀ K of exchange": {"ωB97M-V": -1.0, "PBE0-D3(BJ)": -0.3, "r²SCAN-D4": 0.1, "LC-ωPBE-D3(BJ)": -1.1, "CCSD(T)": -0.5}, "agreement": "The 5 methods differ in sign, and span 1.2, or 120% of ωB97M-V's value. They share the structures and the model of the water, whose errors aren't in that spread.", "in_another_continuum": {"ωB97M-V in C-PCM": -0.2}}], "free_energy's_parts_kJ_per_mol": {"ωB97M-V energy in a vacuum": -53.6, "ωB97M-V SMD solvation": 43.7, "B3LYP-D4 nuclear motion, with spin and symmetry": 15.3, "total with no outer waters": 5.5, "ωB97M-V change to the model with outer waters": -1.3, "total with 12 outer waters": 4.1}, "species": [{"species": "[TeO(OH)₅]⁻", "spin": "singlet", "coordination_number": 6, "shape": "octahedral", "opposite_each_other": ["O and OH", "OH and OH", "OH and OH"], "bonds_to_the_centre": [{"donor": "O", "B3LYP-D4_lengths_Å": [1.851], "ωB97M-V_bond_orders": [0.93]}, {"donor": "OH", "B3LYP-D4_lengths_Å": [1.999, 1.999, 2.008, 2.012, 2.021], "ωB97M-V_bond_orders": [0.56, 0.56, 0.55, 0.54, 0.54]}], "ωB97M-V_charges_e": {"Te": 2.78, "OH, on average": -0.52, "O": -1.17}, "most_positive_proton": {"on": "O", "ωB97M-V_charge_e": 0.404, "B3LYP-D4_bond_length_Å": 0.974}, "ωB97M-V_levels_eV": {"highest filled": -10.301, "lowest empty": -0.011}, "ωB97M-V_dipole_D": 10.99, "ωB97M-V_SMD_solvation_energy_kJ_per_mol": -340.0, "CCSD_T1_diagnostic": 0.016, "B3LYP-D4_zero_point_energy_kJ_per_mol": 181.6, "symmetry_number": 4, "searched": {"relaxations by the learned potential": 264, "constitutions ranked by DFT": 10, "forms that DFT began to relax": 6}, "its_clusters_with_outer_waters": [{"hydrogen_bonds_given_to_the_outer_waters": 5, "hydrogen_bonds_taken_from_them": 8, "ωB97M-V_charge_on_them_e": -0.22, "B3LYP-D4_bonds_to_the_centre_Å": {"O": [1.887], "OH": [1.968, 1.979, 1.999, 2.007, 2.013]}, "ωB97M-V_chemical_potential_less_that_with_no_outer_waters_kJ_per_mol": -8.5}, {"hydrogen_bonds_given_to_the_outer_waters": 5, "hydrogen_bonds_taken_from_them": 8, "ωB97M-V_charge_on_them_e": -0.25, "B3LYP-D4_bonds_to_the_centre_Å": {"O": [1.888], "OH": [1.976, 1.988, 1.989, 1.99, 2.001]}, "ωB97M-V_chemical_potential_less_that_with_no_outer_waters_kJ_per_mol": -16.5}, {"hydrogen_bonds_given_to_the_outer_waters": 4, "hydrogen_bonds_taken_from_them": 7, "ωB97M-V_charge_on_them_e": -0.25, "B3LYP-D4_bonds_to_the_centre_Å": {"O": [1.877], "OH": [1.972, 1.984, 1.988, 2.008, 2.011]}, "ωB97M-V_chemical_potential_less_that_with_no_outer_waters_kJ_per_mol": -9.2}]}, {"species": "C₂H₄O₂", "spin": "singlet", "the_ligands'_movable_protons_are_on": {"carboxyl O": 1}, "most_positive_proton": {"on": "O", "ωB97M-V_charge_e": 0.427, "B3LYP-D4_bond_length_Å": 0.976}, "ωB97M-V_most_negative_donor's_charge_e": -0.61, "ωB97M-V_levels_eV": {"highest filled": -10.77, "lowest empty": 0.988}, "ωB97M-V_dipole_D": 2.73, "ωB97M-V_SMD_solvation_energy_kJ_per_mol": -27.4, "CCSD_T1_diagnostic": 0.0145, "B3LYP-D4_zero_point_energy_kJ_per_mol": 159.4, "symmetry_number": 1, "searched": {"relaxations by the learned potential": 132, "constitutions ranked by DFT": 1, "forms that DFT began to relax": 3}, "its_clusters_with_outer_waters": [{"hydrogen_bonds_given_to_the_outer_waters": 1, "hydrogen_bonds_taken_from_them": 2, "ωB97M-V_charge_on_them_e": 0.03, "ωB97M-V_chemical_potential_less_that_with_no_outer_waters_kJ_per_mol": 9.3}, {"hydrogen_bonds_given_to_the_outer_waters": 1, "hydrogen_bonds_taken_from_them": 3, "ωB97M-V_charge_on_them_e": -0.03, "ωB97M-V_chemical_potential_less_that_with_no_outer_waters_kJ_per_mol": 13.1}, {"hydrogen_bonds_given_to_the_outer_waters": 1, "hydrogen_bonds_taken_from_them": 2, "ωB97M-V_charge_on_them_e": 0.03, "ωB97M-V_chemical_potential_less_that_with_no_outer_waters_kJ_per_mol": 9.5}]}, {"species": "[TeO(C₂H₃O₂)(OH)₄]⁻", "spin": "singlet", "coordination_number": 6, "shape": "octahedral", "opposite_each_other": ["O and OH", "OH and OH", "OH and carboxyl O of C₂H₃O₂"], "bonds_to_the_centre": [{"donor": "carboxyl O of C₂H₃O₂", "B3LYP-D4_lengths_Å": [2.148], "ωB97M-V_bond_orders": [0.37]}, {"donor": "O", "B3LYP-D4_lengths_Å": [1.855], "ωB97M-V_bond_orders": [0.93]}, {"donor": "OH", "B3LYP-D4_lengths_Å": [1.96, 1.979, 2.001, 2.001], "ωB97M-V_bond_orders": [0.63, 0.59, 0.56, 0.56]}], "ωB97M-V_charges_e": {"Te": 2.77, "C₂H₃O₂": -0.57, "OH, on average": -0.52, "O": -1.14}, "most_positive_proton": {"on": "O", "ωB97M-V_charge_e": 0.409, "B3LYP-D4_bond_length_Å": 0.974}, "ωB97M-V_levels_eV": {"highest filled": -10.438, "lowest empty": -0.134}, "ωB97M-V_dipole_D": 4.95, "ωB97M-V_SMD_solvation_energy_kJ_per_mol": -292.8, "CCSD_T1_diagnostic": 0.0163, "B3LYP-D4_zero_point_energy_kJ_per_mol": 282.1, "symmetry_number": 1, "searched": {"relaxations by the learned potential": 352, "constitutions ranked by DFT": 25, "forms that DFT began to relax": 14}, "B3LYP-D4_harmonic_wavenumbers_cm⁻¹": "23 40 77 153 163 188 211 211 228 244 257 258 268 272 277 315 326 513 517 534 559 588 610 676 728 731 947 994 998 1016 1024 1046 1282 1316 1377 1407 1420 1624 3049 3133 3172 3175 3735 3736 3743", "B3LYP-D4_atoms_Å": "Te 0.000 0.000 0.000; O 2.353 -1.684 -1.819; C 1.220 -2.179 -1.906; C 0.938 -3.393 -2.750; O 0.168 -1.709 -1.290; H 0.489 -4.179 -2.124; H 0.203 -3.130 -3.527; H 1.860 -3.762 -3.216; O 0.064 1.609 1.149; O -1.805 -0.387 0.181; O -0.220 1.083 -1.669; O 1.913 0.363 -0.226; O 0.588 -1.207 1.484; H -0.832 1.776 1.491; H -1.160 1.048 -1.922; H 2.267 -0.352 -0.828; H -0.205 -1.647 1.839", "its_clusters_with_outer_waters": [{"hydrogen_bonds_given_to_the_outer_waters": 3, "hydrogen_bonds_taken_from_them": 7, "ωB97M-V_charge_on_them_e": -0.24, "B3LYP-D4_bonds_to_the_centre_Å": {"carboxyl O of C₂H₃O₂": [2.161], "O": [1.865], "OH": [1.954, 1.961, 1.983, 1.985]}, "ωB97M-V_chemical_potential_less_that_with_no_outer_waters_kJ_per_mol": -11.1}], "the_first_cluster's_B3LYP-D4_atoms_Å": "Te 0.000 0.000 0.000; O 2.669 -1.071 -1.780; C 1.601 -1.281 -2.376; C 1.547 -1.948 -3.722; O 0.438 -0.925 -1.904; H 0.775 -2.730 -3.725; H 1.258 -1.193 -4.470; H 2.525 -2.367 -3.985; O -0.253 0.958 1.684; O -1.754 -0.600 -0.203; O -0.263 1.647 -1.073; O 1.868 0.579 0.150; O 0.618 -1.698 0.821; H -1.184 0.821 2.042; H -1.159 1.638 -1.520; H 2.382 0.009 -0.480; H -0.094 -2.396 0.743; O -3.848 0.925 0.129; H -3.045 0.337 -0.002; H -4.614 0.345 0.010; O -2.632 1.657 -2.400; H -3.239 1.486 -1.652; H -2.502 0.778 -2.830; O 1.238 0.815 3.980; H 0.761 1.360 4.623; H 0.760 0.950 3.128; O -2.680 0.599 2.733; H -2.643 -0.377 2.868; H -3.258 0.734 1.953; O -2.665 -2.712 -1.448; H -2.303 -1.896 -0.992; H -3.616 -2.706 -1.261; O 3.979 2.138 -1.956; H 3.827 1.788 -1.066; H 3.098 2.062 -2.394; O -1.916 -0.802 -3.524; H -2.381 -1.514 -3.042; H -1.042 -0.793 -3.082; O 0.469 -1.854 3.603; H 0.723 -0.962 3.929; H 0.635 -1.790 2.635; O 5.193 -1.464 -2.871; H 5.374 -2.415 -2.844; H 4.284 -1.375 -2.507; O -2.195 -2.120 3.099; H -1.254 -2.023 3.408; H -2.662 -2.563 3.823; O -1.287 -3.643 0.894; H -1.844 -3.492 0.102; H -1.762 -3.204 1.634; O 1.492 1.923 -3.172; H 1.249 2.762 -3.591; H 0.856 1.820 -2.423"}], "run_times": ["a search by a learned potential (OrbMol-v2, with a cheap continuum), with single points by B3LYP-D4 in C-PCM water in PySCF, 3 runs (3 to 15 atoms): 18 to 102 s each on 8 vCPUs (AMD EPYC).", "relaxation of the likeliest forms by B3LYP-D4 in C-PCM water, in PySCF, 3 runs (12 to 20 atoms): 285 to 656 s each on 8 vCPUs (AMD EPYC).", "a search by a learned potential (OrbMol-v2, with a cheap continuum), with single points and forces by B3LYP-D4 in C-PCM water in PySCF, 3 runs (15 to 20 atoms): 111 to 422 s each on 8 vCPUs (AMD EPYC).", "relaxation of the likeliest forms by B3LYP-D4 in C-PCM water, in PySCF, 2 runs (3 to 8 atoms): 17 to 38 s each on 4 vCPUs (AMD EPYC).", "vibrations by B3LYP-D4 in C-PCM water, in PySCF, 3 runs (3 to 12 atoms): 5 to 364 s each on 4 vCPUs (AMD EPYC, Intel Xeon).", "def2-TZVPD single points in PySCF, in four functionals in SMD water, and in ωB97M-V also in C-PCM and a vacuum, 10 runs (3 to 17 atoms): 11 to 437 s each on 4 vCPUs (AMD EPYC).", "a search of outer waters by a learned potential (OrbMol-v2, with a cheap continuum), 7 runs (44 to 53 atoms): 576 to 818 s each on 32 vCPUs (AMD EPYC, Intel Xeon).", "relaxation with outer waters by B3LYP-D4 in C-PCM water, in PySCF, 7 runs (44 to 53 atoms): 288 to 1,335 s each on 16 vCPUs (AMD EPYC, Intel Xeon).", "vibrations with outer waters by B3LYP-D4 in C-PCM water, in PySCF, 11 runs (44 to 53 atoms): 1,165 to 2,440 s each on 32 vCPUs (AMD EPYC, Intel Xeon).", "def2-TZVPD single points in PySCF, in three functionals in SMD water, 3 runs (48 atoms): 782 to 831 s each on 16 vCPUs (AMD EPYC, Intel Xeon).", "def2-TZVPD single points in PySCF, in three functionals in SMD water, 3 runs (44 atoms): 1,020 to 1,484 s each on 8 vCPUs (AMD EPYC, Intel Xeon).", "vibrations by B3LYP-D4 in C-PCM water, in PySCF (17 atoms): 268 s on 16 vCPUs (AMD EPYC).", "def2-TZVPD single points in PySCF, in three functionals in SMD water (53 atoms): 935 s on 32 vCPUs (AMD EPYC)."]}